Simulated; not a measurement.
{"formula": "K8AuI3Br4", "space_group": "R-3m", "property": "Mössbauer parameters", "of": {"nucleus": "197Au"}, "method": {"name": "r²SCAN+rVV10", "program": "dft", "known_error": "Those of linear gold(I) were 11 to 38% too small, and those of square-planar gold(III) up to 1.9 mm/s off, most of all where the measured one is near zero."}, "notes": ["Spin–orbit coupling is left out, which can move the gradients at and beside Au and I. In our tests it moved some heavy elements' by next to nothing, and Bi's in Bi₂Se₃ by over half.", "The line was fitted to shifts from −1.47 to +2.45 mm/s, so one outside that range may be further off.", "The remaining notes are on the crystal's structure and ground state.", "In our tests on compounds of Rh, Ir, Pd, Pt or Au with oxygen or a halogen, the gap in r²SCAN+rVV10 was typically 30 to 50% narrower than HSE06's, which may itself be too wide.", "With spin–orbit coupling a gap in r²SCAN+rVV10 is usually too narrow, so it needn't be nearer the real one than the gap without."], "values": {"sites": {"Au": {"isomer_shift_mm_per_s": null, "quadrupole_splitting_mm_per_s": 0.26, "Vzz_1e21_V_per_m2": 2.46, "asymmetry": 0, "Vzz_axis": "along c"}}}, "structure": {"cell": {"a": 9.493, "c": 23.388}, "sites": [["K", "6c", 0, 0, 0.2438], ["K", "18h", 0.1638, 0.8362, 0.0879], ["Au", "3a", 0, 0, 0], ["I", "9e", 0.5, 0, 0], ["Br", "3b", 0, 0, 0.5], ["Br", "9d", 0.5, 0, 0.5]], "relaxed_in": "r²SCAN+rVV10", "starting_structure": "a calculated one from the Alexandria database"}, "ground_state": {"method": "r²SCAN+rVV10", "program": "dft", "energy_above_hull_meV_per_atom": 25, "magnetic_order": "none"}, "notes_on_the_results": {"notes": ["The parameters are for atoms at rest. Velocities are for the γ ray of 77.3 keV. The splitting has the sign of eQVzz, for the ground level's tabulated quadrupole moment Q of +547 mb (Stone, IAEA, INDC(NDS)-0833, 2021).", "At Au the isomer shift comes out as +8.36 mm/s.", "By Löwdin's projections in the DFT code, Au's d orbitals hold 9.97 electrons, and dxy + dx²−y² − (dxz + dyz)/2 − dz² is 0.00, with z along the axis of Vzz. These counts move charge from anions to cations, so they compare only between sites with like neighbours, and to about 0.03 electron. A positive imbalance makes Vzz more positive, but uneven p orbitals, which aren't counted, often outweigh it.", "The isomer shift is against a source in Pt, from the density at the nucleus by a straight line that is fitted to the measured shifts of 12 sites. It misses those by nearly a fifth of their range, so the shift isn't given as a value."]}, "run_times": {"this_property": ["r²SCAN+rVV10 single point with electric field gradients (16 atoms, 4×4×4 k-mesh): 68 s on 4 vCPUs (Intel Xeon).", "r²SCAN+rVV10 single point (16 atoms, 4×4×4 k-mesh): 65 s on 4 vCPUs (Intel Xeon).", "Together these used 8.9 vCPU-minutes."]}}